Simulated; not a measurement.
{"formula": "Bi4SnSe7", "space_group": "P-3m1", "property": "dielectric response", "method": {"name": "r²SCAN perturbation theory for the field, and r²SCAN+rVV10 finite displacements for the vibrations, at 0 K", "program": "dft", "known_error": "In our tests of r²SCAN on salts of Pb or Bi, without spin–orbit coupling, the static permittivity was typically 17% from the measured one and up to 68% (12 crystals), and the electronic permittivity was typically 26% too low where it was over 10 (6 crystals)."}, "notes": ["The indices and the reflectance, at normal incidence, hold well below the gap and above the vibrations, and the polarisability is by Clausius and Mossotti's relation. A single permittivity is a mean over directions, and the single index and the reflectance follow from the mean electronic permittivity. The principal indices are listed lowest first, and the birefringence is their spread.", "Tensors have x along a and y in the plane of a and b, and a Born tensor is that of the atom at its site's listed position, with a row for each direction of the field. An element's sites are numbered in the structure's order.", "The listed frequencies are harmonic, at Γ and transverse, with each degenerate set given once. Stability away from Γ wasn't calculated.", "The remaining notes are on the crystal's structure and ground state.", "Without spin–orbit coupling, the gap in r²SCAN+rVV10 of a compound of Pb, Bi or Po can be far wider than the real one, as it is in PbTe and Bi₂Te₃.", "With spin–orbit coupling a gap in r²SCAN+rVV10 is usually too narrow, so it needn't be nearer the real one than the gap without."], "caution": "Some of these results are doubtful; see the notes after them.", "values": {"static_permittivity": 82.0, "electronic_permittivity": 17.6, "ionic_permittivity": 64.4, "refractive_index": 4.19, "principal_refractive_indices": [3.586, 4.466, 4.466], "birefringence": 0.879, "reflectance_below_the_gap": 0.378, "electronic_polarisability_Å3_per_formula_unit": 69.6, "static_permittivity_tensor": [[114, 0, 0], [0, 114, 0], [0, 0, 17.5]], "electronic_permittivity_tensor": [[19.9, 0, 0], [0, 19.9, 0], [0, 0, 12.9]], "born_charges_e": [{"site": "Bi1", "mean": 5.55, "tensor": [[6.98, 0, 0], [0, 6.98, 0], [0, 0, 2.67]]}, {"site": "Bi2", "mean": 5.28, "tensor": [[6.53, 0, 0], [0, 6.53, 0], [0, 0, 2.78]]}, {"site": "Sn", "mean": 4.47, "tensor": [[5.27, 0, 0], [0, 5.27, 0], [0, 0, 2.85]]}, {"site": "Se1", "mean": -4.47, "tensor": [[-4.89, 0, 0], [0, -4.89, 0], [0, 0, -3.63]]}, {"site": "Se2", "mean": -3.38, "tensor": [[-4.56, 0, 0], [0, -4.56, 0], [0, 0, -1.02]]}, {"site": "Se3", "mean": -3.04, "tensor": [[-4.08, 0, 0], [0, -4.08, 0], [0, 0, -0.95]]}, {"site": "Se4", "mean": -4.41, "tensor": [[-5.06, 0, 0], [0, -5.06, 0], [0, 0, -3.11]]}], "infrared_active_frequencies_cm-1": [15, 24, 56, 65, 83, 101, 135, 139, 145, 161, 175, 178], "permittivity_that_each_adds": [0.59, 0.0, 0.15, 56.3, 5.09, 0.11, 0.7, 0.01, 1.34, 0.06, 0.03, 0.01], "other_optical_frequencies_cm-1": [29, 39, 49, 70, 109, 132, 137, 152, 179, 181], "highest_polar_longitudinal_frequency_cm-1": 179}, "structure": {"cell": {"a": 4.157, "c": 23.003}, "sites": [["Bi", "2d", "1/3", "2/3", 0.1612], ["Bi", "2d", "1/3", "2/3", 0.4162], ["Sn", "1a", 0, 0, 0], ["Se", "1b", 0, 0, 0.5], ["Se", "2c", 0, 0, 0.2281], ["Se", "2d", "1/3", "2/3", 0.6511], ["Se", "2d", "1/3", "2/3", 0.9236]], "relaxed_in": "r²SCAN+rVV10", "starting_structure": "a calculated one from the Alexandria database"}, "ground_state": {"method": "r²SCAN+rVV10", "program": "dft", "energy_above_hull_meV_per_atom": 6, "magnetic_order": "none"}, "notes_on_the_results": {"notes": ["The least direct gap is only 0.56 eV in r²SCAN+rVV10, whose gaps are usually too narrow, and spin–orbit coupling is left out, so the electronic permittivity and the figures that follow from it may be far off.", "Of the 64.4 that the ions add to the mean permittivity, 56.3 comes from the vibration at 65 cm⁻¹ (kinetic energy 65% Se, 18% Bi and 17% Sn). The lowest vibration that adds 0.1 or more is at 15 cm⁻¹ (65% Bi and 27% Se), and adds 0.59. The polar vibrations' mean frequency, weighted by what each adds and taken over inverse squares, is 62 cm⁻¹.", "The lowest optical vibration's kinetic energy is 65% Bi and 27% Se, and the highest one's 68% Se and 32% Bi.", "The lowest frequency is too near zero to tell whether the crystal would distort, since for such a vibration a real one under 20 cm⁻¹ can't be told from an imaginary one.", "Spin–orbit coupling closes the gap in r²SCAN+rVV10, so these values, which leave it out, may be far off.", "The structure's symmetry forbids piezoelectricity."]}, "run_times": {"this_property": ["r²SCAN+rVV10 finite-difference Γ-point phonons with their ground state (12 atoms, 144 k-points): 3.2 min on 16 vCPUs (Intel Xeon).", "r²SCAN DFPT permittivity and Born charges with their ground state (12 atoms, 144 k-points, further k-points of its own for the field's response): 97 s on 16 vCPUs (AMD EPYC).", "Together these used 78 vCPU-minutes."]}}